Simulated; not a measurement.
{"material": "amorphous ScTaO₄ on Si", "family": "amorphous insulators on silicon, germanium and other cubic channels", "design": {"channel": "Si", "host": "Sc", "guest": "Ta", "share": 0.5, "nitrogen": 0}, "what": "one periodic stack of amorphous ScTaO₄ and Si(001), with two interfaces", "formula": "Sc19Ta19O92Si88", "method": "A stack is periodic, with two abrupt interfaces on Si(001), and has no native oxide, interlayer, hydrogen or fixed charge. The insulator has just enough extra anions to take the electrons of the faces' cut bonds. The insulator was melted and quenched between the faces by the learned potential PET-MAD, with every mass set to 25 u, under restraints that keep the channel whole, its back bonds free of anions, the anions apart and the film unpolarised. Then r²SCAN relaxed it for up to about eight steps at one k-point, with the channel's inner planes held, and lined up the two sides by the potentials at their atoms. The insulator's edges are medians over 6 cells of the glass alone, which PET-MAD quenched and r²SCAN relaxed. They are from PBE0 with 1/ε∞ of exact exchange, in one snapshot of PET-MAD's zero-point and 300 K vibrations. The channel's edges are HSE06's at r²SCAN's lattice, with the valence edge raised as spin–orbit coupling raises r²SCAN's. The code is our DFT code, but for the channel's lattice and spin–orbit shift and the glass's ε∞, which are VASP's.", "check_against_measurements": {"summary": "This method failed its check, against internal photoemission from one group on 12 channels and photoemission from seven groups on silicon. Between channels, a change in the insulator's conduction edge over the channel's valence edge was 0.68 eV off (root mean square), where 0.5 was allowed and predicting no change gives 0.70. A change of insulator was 0.69 eV off for electrons, against 0.64, and 0.87 for holes, against 0.92. Without silica, both were about twice as far off as predicting no change. Against internal photoemission, the conduction edges of insulators other than silica lay 0.5 eV too low on silicon, on average, and 0.5 eV too high on germanium. Barriers for holes were 0.7 eV too high on average, and Al₂O₃'s and HfO₂'s on silicon 0.9 to 2.3 eV too high. Nine of the alloy channels weren't compared, SiGe among them. The channel's gap, which the barrier for electrons subtracts, is unchecked, as are the density, the permittivity and the bonds.", "properties": {}}, "caveats": ["The potential feels no long-range field, and it sets where the ions near the interface end up, and so the interface's dipole. Melting eight pairs again in r²SCAN moved their mean barriers by up to 0.7 eV, and the standard errors leave that out.", "A stack has a gap if r²SCAN gives it over 0.3 eV at its one k-point. The others are averaged in, and the mean is unsound if they are the majority.", "By our own rule, a cell is partly crystallised if its cations' strongest Bragg peak is over half a perfect crystal's. Glassy ones have 0.15 to 0.4 of it, and some lie between.", "The hybrid's gaps of these glasses can miss those of real films by about 2 eV either way. Silica's is 9.9 eV against a measured 8.9 (Afanas'ev and Stesmans, 2000)."], "against_photoemission": "This very pair wasn't compared. In the check's LaScO₃ on Si, the insulator's conduction edge over the channel's valence edge is 0.18 eV below one group's measured value, and the barrier for holes is within 0.1 eV of what follows from that group's gap of the insulator. In the check's Sc₂O₃ on Si, the insulator's conduction edge over the channel's valence edge is 0.33 eV below one group's measured value, and the barrier for holes is 0.51 eV above what follows from that group's gap of the insulator. In the check's Ta₂O₅ on Si, the barrier for holes is 0.53 eV above one group's measured value. This design may miss by another amount.", "this_stack": {"electron_barrier_ev": 0.913, "hole_barrier_ev": 3.714, "r2scan_gap_at_one_k_point_ev": 1.083}, "mean_of_all_stacks": {"electron_barrier_ev": 0.78, "hole_barrier_ev": 3.846, "percent_with_a_gap": 80.0}, "partly_crystallised": false, "strongest_bragg_peak_of_the_cations": 0.237, "mean_atom_of_the_channel_faces": {"bonds_to_insulator_anions": 2.0, "bonds_to_insulator_cations": 0.0, "bonds_along_the_face": 0.0, "share_with_under_four_bonds": 0.0}, "largest_force_left_ev_angstrom": 0.052, "quench_ps": 13.8, "structure_from_learned_potential": {"lattice_angstrom": [[10.88, 0.0, 0.0], [0.0, 10.88, 0.0], [0.0, 0.0, 31.436]], "sites_fractional": [["Si", 0.9907, 0.9697, 0.4396], ["Si", 0.2747, 0.273, 0.4303], ["Si", 0.9842, 0.4837, 0.4333], ["Si", 0.2652, 0.7709, 0.4332], ["Si", 0.4767, 0.9734, 0.4329], ["Si", 0.7756, 0.2778, 0.4375], ["Si", 0.481, 0.4804, 0.4385], ["Si", 0.7618, 0.7794, 0.4385], ["Si", 0.1281, 0.3797, 0.3891], ["Si", 0.3786, 0.1241, 0.39], ["Si", 0.1244, 0.8751, 0.3895], ["Si", 0.3757, 0.6223, 0.3928], ["Si", 0.6248, 0.3753, 0.3935], ["Si", 0.8824, 0.124, 0.3967], ["Si", 0.6232, 0.8736, 0.3897], ["Si", 0.8687, 0.6286, 0.3942], ["Si", 0.0006, 0.2478, 0.3484], ["Si", 0.249, 0.0021, 0.3466], ["Si", 0.9975, 0.7476, 0.3477], ["Si", 0.2516, 0.5043, 0.3463], ["Si", 0.5042, 0.2502, 0.3474], ["Si", 0.7525, 0.004, 0.3489], ["Si", 0.5001, 0.7462, 0.3472], ["Si", 0.748, 0.5021, 0.3485], ["Si", 0.125, 0.125, 0.3028], ["Si", 0.375, 0.375, 0.3028], ["Si", 0.125, 0.625, 0.3028], ["Si", 0.375, 0.875, 0.3028], ["Si", 0.625, 0.125, 0.3028], ["Si", 0.875, 0.375, 0.3028], ["Si", 0.625, 0.625, 0.3028], ["Si", 0.875, 0.875, 0.3028], ["Si", 0.0, 0.0, 0.2596], ["Si", 0.25, 0.25, 0.2596], ["Si", 0.0, 0.5, 0.2596], ["Si", 0.25, 0.75, 0.2596], ["Si", 0.5, 0.0, 0.2596], ["Si", 0.75, 0.25, 0.2596], ["Si", 0.5, 0.5, 0.2596], ["Si", 0.75, 0.75, 0.2596], ["Si", 0.125, 0.375, 0.2163], ["Si", 0.375, 0.125, 0.2163], ["Si", 0.125, 0.875, 0.2163], ["Si", 0.375, 0.625, 0.2163], ["Si", 0.625, 0.375, 0.2163], ["Si", 0.875, 0.125, 0.2163], ["Si", 0.625, 0.875, 0.2163], ["Si", 0.875, 0.625, 0.2163], ["Si", 0.0, 0.25, 0.173], ["Si", 0.25, 0.0, 0.173], ["Si", 0.0, 0.75, 0.173], ["Si", 0.25, 0.5, 0.173], ["Si", 0.5, 0.25, 0.173], ["Si", 0.75, 0.0, 0.173], ["Si", 0.5, 0.75, 0.173], ["Si", 0.75, 0.5, 0.173], ["Si", 0.125, 0.125, 0.1298], ["Si", 0.375, 0.375, 0.1298], ["Si", 0.125, 0.625, 0.1298], ["Si", 0.375, 0.875, 0.1298], ["Si", 0.625, 0.125, 0.1298], ["Si", 0.875, 0.375, 0.1298], ["Si", 0.625, 0.625, 0.1298], ["Si", 0.875, 0.875, 0.1298], ["Si", 0.9976, 0.9986, 0.0854], ["Si", 0.2531, 0.2479, 0.0867], ["Si", 0.9929, 0.5023, 0.0858], ["Si", 0.2441, 0.7617, 0.0867], ["Si", 0.4992, 0.9976, 0.0847], ["Si", 0.7466, 0.2556, 0.0859], ["Si", 0.4941, 0.505, 0.087], ["Si", 0.749, 0.7534, 0.0841], ["Si", 0.1261, 0.376, 0.0464], ["Si", 0.3707, 0.1195, 0.0412], ["Si", 0.1204, 0.878, 0.0387], ["Si", 0.3791, 0.6464, 0.046], ["Si", 0.6128, 0.3773, 0.0431], ["Si", 0.872, 0.127, 0.0435], ["Si", 0.626, 0.8788, 0.0385], ["Si", 0.8659, 0.6228, 0.0393], ["Si", 0.0203, 0.2331, 0.0039], ["Si", 0.2252, 0.0247, 0.9939], ["Si", 0.0172, 0.7238, 0.9978], ["Si", 0.2351, 0.5306, 0.0109], ["Si", 0.5115, 0.2303, 0.9994], ["Si", 0.7284, 0.0314, 0.9967], ["Si", 0.5135, 0.7426, 0.9937], ["Si", 0.7072, 0.5211, 0.9982], ["O", 0.2331, 0.1338, 0.7431], ["Ta", 0.4171, 0.9933, 0.6611], ["Ta", 0.7518, 0.1894, 0.5421], ["O", 0.1983, 0.7238, 0.4768], ["Sc", 0.6276, 0.9378, 0.5222], ["Sc", 0.8441, 0.3627, 0.7007], ["O", 0.2448, 0.0093, 0.5516], ["O", 0.9064, 0.7536, 0.6389], ["O", 0.0599, 0.9786, 0.5997], ["Sc", 0.6979, 0.1749, 0.7719], ["Ta", 0.35, 0.3952, 0.9218], ["O", 0.4418, 0.677, 0.8645], ["O", 0.7897, 0.9917, 0.9503], ["O", 0.5462, 0.0166, 0.4756], ["O", 0.7661, 0.4453, 0.8614], ["O", 0.538, 0.2339, 0.7451], ["O", 0.2884, 0.9879, 0.8606], ["O", 0.6564, 0.3419, 0.5826], ["O", 0.6102, 0.6288, 0.9837], ["Ta", 0.8359, 0.0577, 0.8964], ["Sc", 0.0679, 0.5081, 0.744], ["O", 0.1209, 0.6841, 0.7524], ["Ta", 0.9999, 0.915, 0.6527], ["Sc", 0.9075, 0.651, 0.5853], ["O", 0.2671, 0.9927, 0.9456], ["O", 0.9041, 0.41, 0.6395], ["O", 0.4086, 0.7012, 0.7564], ["O", 0.6785, 0.7204, 0.8379], ["O", 0.1222, 0.2523, 0.5551], ["O", 0.526, 0.5361, 0.8025], ["Ta", 0.5008, 0.3108, 0.6947], ["O", 0.5014, 0.1577, 0.6562], ["O", 0.8192, 0.0137, 0.6406], ["O", 0.7737, 0.3612, 0.7667], ["Sc", 0.1523, 0.3687, 0.8456], ["O", 0.0125, 0.4212, 0.7985], ["Ta", 0.0865, 0.6393, 0.9097], ["O", 0.1207, 0.9494, 0.7907], ["O", 0.2131, 0.2217, 0.4732], ["O", 0.739, 0.4481, 0.9541], ["Sc", 0.6118, 0.6419, 0.5262], ["O", 0.8733, 0.877, 0.4445], ["O", 0.4299, 0.8999, 0.6149], ["O", 0.5276, 0.795, 0.5447], ["Sc", 0.1877, 0.0956, 0.8969], ["O", 0.8138, 0.1892, 0.822], ["O", 0.7777, 0.95, 0.8526], ["Sc", 0.5583, 0.5883, 0.7447], ["O", 0.2031, 0.4969, 0.8954], ["O", 0.5383, 0.5392, 0.4813], ["O", 0.1827, 0.4373, 0.6179], ["O", 0.0405, 0.5356, 0.4777], ["O", 0.9865, 0.75, 0.9484], ["O", 0.3601, 0.888, 0.7038], ["O", 0.6614, 0.3634, 0.675], ["Ta", 0.303, 0.4777, 0.6551], ["Ta", 0.0139, 0.3587, 0.5981], ["O", 0.7778, 0.2143, 0.9061], ["Ta", 0.3558, 0.6305, 0.8134], ["O", 0.6795, 0.6023, 0.6624], ["O", 0.2267, 0.7366, 0.5588], ["O", 0.9767, 0.3278, 0.8706], ["O", 0.7417, 0.5793, 0.5742], ["Sc", 0.0769, 0.7768, 0.8044], ["Sc", 0.8152, 0.6902, 0.6951], ["O", 0.9647, 0.5133, 0.9262], ["O", 0.8643, 0.8772, 0.7064], ["O", 0.3193, 0.4875, 0.9713], ["Sc", 0.2462, 0.7218, 0.7053], ["O", 0.3702, 0.8727, 0.4466], ["O", 0.1239, 0.6149, 0.9908], ["O", 0.704, 0.7655, 0.487], ["O", 0.1873, 0.189, 0.8282], ["Sc", 0.5054, 0.8791, 0.7475], ["O", 0.2507, 0.2689, 0.8997], ["Ta", 0.2528, 0.0473, 0.8004], ["O", 0.3772, 0.3729, 0.4534], ["Sc", 0.512, 0.2346, 0.5971], ["Sc", 0.3917, 0.7346, 0.5866], ["O", 0.1288, 0.8199, 0.6704], ["Sc", 0.1074, 0.8946, 0.5376], ["Ta", 0.7472, 0.8394, 0.8045], ["O", 0.0427, 0.0524, 0.6886], ["O", 0.7878, 0.1622, 0.7155], ["O", 0.2673, 0.0813, 0.6477], ["O", 0.1221, 0.1354, 0.9847], ["O", 0.2064, 0.5312, 0.7015], ["O", 0.0882, 0.2252, 0.6331], ["O", 0.2526, 0.4964, 0.529], ["O", 0.8895, 0.2633, 0.5682], ["O", 0.479, 0.4445, 0.8891], ["O", 0.0278, 0.6815, 0.8581], ["Ta", 0.6314, 0.4957, 0.6159], ["O", 0.04, 0.3161, 0.7149], ["O", 0.3415, 0.6487, 0.6469], ["Ta", 0.1337, 0.6165, 0.5219], ["O", 0.9956, 0.7387, 0.5404], ["O", 0.0203, 0.5133, 0.566], ["O", 0.2208, 0.7416, 0.9196], ["O", 0.0545, 0.9787, 0.4855], ["O", 0.6782, 0.9803, 0.7688], ["O", 0.0024, 0.058, 0.8959], ["Ta", 0.1987, 0.1268, 0.5896], ["Ta", 0.1502, 0.1942, 0.6956], ["O", 0.8989, 0.5407, 0.7173], ["O", 0.7271, 0.2498, 0.4867], ["O", 0.4549, 0.4739, 0.7102], ["O", 0.4633, 0.8011, 0.9506], ["O", 0.9505, 0.29, 0.9629], ["O", 0.2557, 0.4921, 0.8092], ["O", 0.4656, 0.4019, 0.6317], ["O", 0.5842, 0.9566, 0.6902], ["O", 0.8949, 0.7854, 0.7886], ["O", 0.6219, 0.134, 0.9861], ["O", 0.4451, 0.2829, 0.9571], ["Sc", 0.3544, 0.8313, 0.8992], ["O", 0.2522, 0.7575, 0.8264], ["Ta", 0.8607, 0.3558, 0.8206], ["Ta", 0.8663, 0.3767, 0.9197], ["Ta", 0.7551, 0.0045, 0.6932], ["O", 0.6641, 0.7441, 0.7473], ["O", 0.7969, 0.0328, 0.5294], ["O", 0.3062, 0.3033, 0.6843], ["O", 0.513, 0.5834, 0.5841], ["Sc", 0.5978, 0.5629, 0.8597], ["O", 0.883, 0.3792, 0.4468], ["Sc", 0.2689, 0.3181, 0.5212], ["O", 0.4115, 0.9829, 0.7849], ["O", 0.6004, 0.1111, 0.5616], ["O", 0.3449, 0.2257, 0.5735]]}, "structure_after_r2scan": {"lattice_angstrom": [[10.88, 0.0, 0.0], [0.0, 10.88, 0.0], [0.0, 0.0, 31.436]], "sites_fractional": [["Si", 0.9874, 0.9719, 0.4354], ["Si", 0.2739, 0.2695, 0.4277], ["Si", 0.986, 0.4836, 0.4307], ["Si", 0.2615, 0.7743, 0.4329], ["Si", 0.4772, 0.972, 0.4314], ["Si", 0.7772, 0.2809, 0.4356], ["Si", 0.4796, 0.477, 0.4366], ["Si", 0.7632, 0.7777, 0.4357], ["Si", 0.1276, 0.3774, 0.3877], ["Si", 0.3798, 0.1226, 0.3889], ["Si", 0.1234, 0.8756, 0.3879], ["Si", 0.3714, 0.6218, 0.3938], ["Si", 0.6249, 0.3758, 0.3924], ["Si", 0.8792, 0.1258, 0.3955], ["Si", 0.622, 0.8717, 0.3888], ["Si", 0.8697, 0.6277, 0.3927], ["Si", 0.9994, 0.2472, 0.3472], ["Si", 0.2497, 0.0014, 0.3457], ["Si", 0.9975, 0.7472, 0.3466], ["Si", 0.2512, 0.5038, 0.3459], ["Si", 0.5042, 0.2498, 0.3465], ["Si", 0.7512, 0.0033, 0.3482], ["Si", 0.4973, 0.7443, 0.347], ["Si", 0.7484, 0.5015, 0.3475], ["Si", 0.125, 0.125, 0.3028], ["Si", 0.375, 0.375, 0.3028], ["Si", 0.125, 0.625, 0.3028], ["Si", 0.375, 0.875, 0.3028], ["Si", 0.625, 0.125, 0.3028], ["Si", 0.875, 0.375, 0.3028], ["Si", 0.625, 0.625, 0.3028], ["Si", 0.875, 0.875, 0.3028], ["Si", 0.0, 0.0, 0.2596], ["Si", 0.25, 0.25, 0.2596], ["Si", 0.0, 0.5, 0.2596], ["Si", 0.25, 0.75, 0.2596], ["Si", 0.5, 0.0, 0.2596], ["Si", 0.75, 0.25, 0.2596], ["Si", 0.5, 0.5, 0.2596], ["Si", 0.75, 0.75, 0.2596], ["Si", 0.125, 0.375, 0.2163], ["Si", 0.375, 0.125, 0.2163], ["Si", 0.125, 0.875, 0.2163], ["Si", 0.375, 0.625, 0.2163], ["Si", 0.625, 0.375, 0.2163], ["Si", 0.875, 0.125, 0.2163], ["Si", 0.625, 0.875, 0.2163], ["Si", 0.875, 0.625, 0.2163], ["Si", 0.0, 0.25, 0.173], ["Si", 0.25, 0.0, 0.173], ["Si", 0.0, 0.75, 0.173], ["Si", 0.25, 0.5, 0.173], ["Si", 0.5, 0.25, 0.173], ["Si", 0.75, 0.0, 0.173], ["Si", 0.5, 0.75, 0.173], ["Si", 0.75, 0.5, 0.173], ["Si", 0.125, 0.125, 0.1298], ["Si", 0.375, 0.375, 0.1298], ["Si", 0.125, 0.625, 0.1298], ["Si", 0.375, 0.875, 0.1298], ["Si", 0.625, 0.125, 0.1298], ["Si", 0.875, 0.375, 0.1298], ["Si", 0.625, 0.625, 0.1298], ["Si", 0.875, 0.875, 0.1298], ["Si", 0.9991, 0.9973, 0.0851], ["Si", 0.2543, 0.2466, 0.0868], ["Si", 0.9965, 0.4989, 0.0854], ["Si", 0.2473, 0.7584, 0.0867], ["Si", 0.5019, 0.9956, 0.0851], ["Si", 0.7494, 0.2531, 0.0854], ["Si", 0.497, 0.5021, 0.0867], ["Si", 0.7525, 0.7499, 0.0843], ["Si", 0.13, 0.3734, 0.0449], ["Si", 0.3742, 0.1185, 0.0418], ["Si", 0.1224, 0.8743, 0.0387], ["Si", 0.3821, 0.6431, 0.0457], ["Si", 0.6157, 0.3739, 0.0422], ["Si", 0.8759, 0.1258, 0.0422], ["Si", 0.6302, 0.8761, 0.0392], ["Si", 0.8701, 0.6188, 0.0386], ["Si", 0.0266, 0.2292, 0.0023], ["Si", 0.231, 0.0201, 0.9961], ["Si", 0.0223, 0.7195, 0.9974], ["Si", 0.2402, 0.5274, 0.0098], ["Si", 0.5144, 0.2254, 0.9991], ["Si", 0.7307, 0.0281, 0.997], ["Si", 0.5204, 0.7383, 0.9951], ["Si", 0.7122, 0.5168, 0.9977], ["O", 0.2392, 0.1206, 0.74], ["Ta", 0.4229, 0.9865, 0.6599], ["Ta", 0.7556, 0.1849, 0.5395], ["O", 0.1924, 0.7395, 0.4787], ["Sc", 0.6313, 0.9336, 0.5203], ["Sc", 0.8528, 0.3567, 0.6986], ["O", 0.2462, 0.9958, 0.5481], ["O", 0.9105, 0.7474, 0.6366], ["O", 0.065, 0.9753, 0.5995], ["Sc", 0.7089, 0.1713, 0.77], ["Ta", 0.3538, 0.3898, 0.9214], ["O", 0.4512, 0.6795, 0.8648], ["O", 0.7912, 0.9852, 0.9504], ["O", 0.5479, 0.0132, 0.4745], ["O", 0.7702, 0.441, 0.8596], ["O", 0.5481, 0.2283, 0.7433], ["O", 0.293, 0.9952, 0.8623], ["O", 0.6603, 0.3347, 0.5796], ["O", 0.6161, 0.6251, 0.9829], ["Ta", 0.8428, 0.0491, 0.897], ["Sc", 0.0736, 0.5064, 0.7418], ["O", 0.1292, 0.6821, 0.7507], ["Ta", 0.0053, 0.9062, 0.6509], ["Sc", 0.9143, 0.6427, 0.5837], ["O", 0.278, 0.9849, 0.948], ["O", 0.9126, 0.4057, 0.6369], ["O", 0.4201, 0.6969, 0.7561], ["O", 0.6853, 0.715, 0.8343], ["O", 0.126, 0.2394, 0.553], ["O", 0.5319, 0.5321, 0.8034], ["Ta", 0.5096, 0.3048, 0.6932], ["O", 0.5061, 0.1515, 0.6544], ["O", 0.8229, 0.0044, 0.639], ["O", 0.7806, 0.3595, 0.7641], ["Sc", 0.1589, 0.3696, 0.8447], ["O", 0.0195, 0.4217, 0.7963], ["Ta", 0.0944, 0.6389, 0.9099], ["O", 0.123, 0.9556, 0.7938], ["O", 0.2142, 0.2133, 0.4704], ["O", 0.7446, 0.4441, 0.953], ["Sc", 0.617, 0.6361, 0.523], ["O", 0.873, 0.8767, 0.4425], ["O", 0.4371, 0.8942, 0.6137], ["O", 0.5348, 0.7891, 0.5435], ["Sc", 0.1923, 0.091, 0.9034], ["O", 0.8258, 0.1883, 0.8184], ["O", 0.7835, 0.9478, 0.8513], ["Sc", 0.5661, 0.5822, 0.7455], ["O", 0.2069, 0.4935, 0.8961], ["O", 0.5384, 0.5325, 0.4798], ["O", 0.19, 0.4314, 0.6159], ["O", 0.0502, 0.5387, 0.4735], ["O", 0.993, 0.7489, 0.9477], ["O", 0.3678, 0.8795, 0.7026], ["O", 0.6694, 0.3531, 0.6723], ["Ta", 0.31, 0.4699, 0.6537], ["Ta", 0.021, 0.3481, 0.596], ["O", 0.7881, 0.2072, 0.9035], ["Ta", 0.3656, 0.6322, 0.814], ["O", 0.689, 0.5937, 0.6581], ["O", 0.2393, 0.7154, 0.5571], ["O", 0.9822, 0.3261, 0.8682], ["O", 0.7484, 0.5722, 0.5704], ["Sc", 0.0891, 0.7778, 0.8033], ["Sc", 0.8182, 0.6843, 0.6931], ["O", 0.9671, 0.5126, 0.923], ["O", 0.8731, 0.8705, 0.7046], ["O", 0.3267, 0.4836, 0.9705], ["Sc", 0.254, 0.7157, 0.7033], ["O", 0.368, 0.8749, 0.4459], ["O", 0.1297, 0.6109, 0.9879], ["O", 0.7062, 0.7611, 0.4843], ["O", 0.2075, 0.2026, 0.821], ["Sc", 0.5108, 0.8758, 0.7469], ["O", 0.252, 0.2649, 0.8983], ["Ta", 0.2604, 0.0484, 0.8018], ["O", 0.3782, 0.3667, 0.4507], ["Sc", 0.5141, 0.2267, 0.5951], ["Sc", 0.4011, 0.7266, 0.5853], ["O", 0.1357, 0.8108, 0.6676], ["Sc", 0.1219, 0.8782, 0.5251], ["Ta", 0.7577, 0.8369, 0.8035], ["O", 0.0475, 0.0452, 0.6865], ["O", 0.7976, 0.1556, 0.7138], ["O", 0.2719, 0.0716, 0.6454], ["O", 0.129, 0.1307, 0.9818], ["O", 0.214, 0.5253, 0.6999], ["O", 0.0942, 0.2189, 0.6311], ["O", 0.257, 0.4814, 0.5238], ["O", 0.894, 0.2569, 0.5667], ["O", 0.4804, 0.4416, 0.8879], ["O", 0.0429, 0.682, 0.8573], ["Ta", 0.6382, 0.4886, 0.6122], ["O", 0.0469, 0.308, 0.7127], ["O", 0.3514, 0.6406, 0.6455], ["Ta", 0.1398, 0.6033, 0.5213], ["O", 0.0048, 0.7319, 0.5401], ["O", 0.0282, 0.5044, 0.563], ["O", 0.2307, 0.7398, 0.9178], ["O", 0.0544, 0.9822, 0.4811], ["O", 0.6885, 0.9735, 0.7663], ["O", 0.0095, 0.0504, 0.8961], ["Ta", 0.1981, 0.1101, 0.5872], ["Ta", 0.1573, 0.1848, 0.6939], ["O", 0.906, 0.5356, 0.7144], ["O", 0.7282, 0.2478, 0.4847], ["O", 0.4657, 0.468, 0.7089], ["O", 0.4731, 0.7998, 0.9517], ["O", 0.96, 0.2874, 0.9603], ["O", 0.2623, 0.4973, 0.8101], ["O", 0.4726, 0.3958, 0.6298], ["O", 0.5905, 0.9506, 0.6886], ["O", 0.9062, 0.7844, 0.7884], ["O", 0.6235, 0.1285, 0.9846], ["O", 0.4472, 0.2747, 0.9559], ["Sc", 0.3649, 0.8359, 0.9022], ["O", 0.2662, 0.7654, 0.8226], ["Ta", 0.8684, 0.3552, 0.8186], ["Ta", 0.8721, 0.3743, 0.9182], ["Ta", 0.7618, 0.9973, 0.6922], ["O", 0.6755, 0.7343, 0.7438], ["O", 0.8004, 0.0289, 0.5261], ["O", 0.3134, 0.2969, 0.6824], ["O", 0.5189, 0.5749, 0.5807], ["Sc", 0.6034, 0.5606, 0.8605], ["O", 0.8836, 0.3828, 0.4468], ["Sc", 0.2739, 0.3021, 0.5188], ["O", 0.4183, 0.9829, 0.7838], ["O", 0.6054, 0.1054, 0.5595], ["O", 0.3483, 0.2094, 0.5715]]}, "definitions": "The barrier for holes is the channel's valence edge less the insulator's, and that for electrons is the insulator's conduction edge less the channel's. By our own rule, the glass's valence edge passes over one filled level for every 20 anions, which in oxides usually puts it 0.2 to 0.7 eV under the highest, and with nitrogen can put it further. Its conduction edge passes over up to as many empty levels that are spread over fewer than ten atoms.", "run_times": ["r²SCAN and HSE06 on the channel's crystal in our DFT code (8 atoms): 26 s on 16 vCPUs (Intel Xeon).", "melt, quench and vibrations of the glass with PET-MAD, 6 runs (102 atoms): 1,487 to 1,581 s each on 4 vCPUs (AMD EPYC).", "r²SCAN relaxation of the glass in our DFT code, 6 runs (102 atoms): 207 to 460 s each on 16 vCPUs (AMD EPYC).", "levels of the glass in our DFT code, once with HSE06 and twice with dielectric-dependent PBE0, 6 runs (102 atoms): 228 to 411 s each on 16 vCPUs (AMD EPYC).", "melt and quench of the insulator on the channel with PET-MAD, 10 runs (218 atoms): 449 to 1,263 s each on 16 vCPUs (AMD EPYC, Intel Xeon).", "r²SCAN relaxation of the stack in our DFT code, 10 runs (218 atoms): 136 to 573 s each on 16 vCPUs (AMD EPYC, Intel Xeon)."]}